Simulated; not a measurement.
{"formula": "Rb2CdNpO6", "space_group": "Fm-3m", "property": "electric field gradients and quadrupole couplings", "method": {"name": "r²SCAN", "program": "dft", "known_error": "In our tests on 74 crystals, none a known magnet or with a U, 83 quadrupole couplings lay typically 10% from the measured ones, but small ones can be far off, and in four salts with nearly degenerate d orbitals Fe's Mössbauer splittings were mostly 1.6 to 3 times too large."}, "notes": ["The gradients are for atoms at rest. Vzz is the tensor's principal value of largest size. A coupling is the size of eQVzz/h, for the isotope's tabulated quadrupole moment Q (Stone, IAEA, INDC(NDS)-0833, 2021).", "Spin–orbit coupling is left out, which can move the gradients at and beside Np. In our tests it moved some heavy elements' by next to nothing, and Bi's in Bi₂Se₃ by over half.", "The gradients are those of the magnetic state, whose order, uneven filling of the orbitals or slight distortion can give a site a gradient or an asymmetry that the structure's symmetry forbids. Where it makes a site's atoms differ, the largest is given. An NQR line leaves out the hyperfine field of that order, which would split it.", "The remaining notes are on the crystal's structure and ground state.", "Without a U, r²SCAN can turn an insulating oxide or halide with moments into a metal.", "r²SCAN can give a metal moments that are too large, or that the real one lacks, and can choose the wrong order."], "caution": "The crystal's structure or ground state is in some doubt; see the notes after the results.", "structure": {"cell": {"a": 8.551}, "sites": [["Rb", "8c", 0.25, 0.25, 0.25], ["Cd", "4a", 0, 0, 0], ["Np", "4b", 0.5, 0.5, 0.5], ["O", "24e", 0.2674, 0, 0]], "relaxed_in": "r²SCAN", "starting_structure": "a calculated one from the Alexandria database"}, "values": {"sites": {"Rb": {"Vzz_1e21_V_per_m2": 0.0}, "Cd": {"Vzz_1e21_V_per_m2": 0.0}, "Np": {"Vzz_1e21_V_per_m2": 0.0}, "O": {"Vzz_1e21_V_per_m2": 7.03, "asymmetry": 0.0, "Vzz_axis": "along ⟨100⟩ (towards a neighbouring Np)", "isotope": "17O", "quadrupole_coupling_size_MHz": 4.35, "highest_NQR_line_MHz": 1.31}}}, "ground_state": {"method": "r²SCAN", "program": "dft", "energy_above_hull_meV_per_atom": 105, "magnetic_order": "ferromagnetic", "kind_of_order_is_decided_in_this_method": false}, "notes_on_the_results": {"notes": ["Among the atoms of O, Vzz lies along 3 different directions.", "By Löwdin's projections, O's p orbital along the axis of Vzz holds 1.49 electrons, and the two across it 1.66 each on average. These counts move charge from anions to cations, so they compare only between sites with like neighbours, and to about 0.03 electron. In our tests an imbalance of under 0.2 electron followed the gradient poorly.", "The remaining notes are on the crystal's structure and ground state.", "The magnetic order is undecided, since the lowest states are too close to rank with confidence.", "Spin–orbit coupling takes the ground state's density of states at the Fermi level from 0.46 to 0.56 per eV per atom."]}, "run_times": {"this_property": ["r²SCAN single point with electric field gradients, 2 runs (10 atoms, spin-polarised): 19 s (14×14×14 k-mesh) and 26 s (11×11×11 k-mesh) on 16 vCPUs (Intel Xeon).", "r²SCAN single point (10 atoms, 8×8×8 k-mesh, spin-polarised): 70 s on 4 vCPUs (Intel Xeon).", "Together these used 17 vCPU-minutes."]}}